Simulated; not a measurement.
{"formula": "ZrSi", "space_group": "Pnma", "property": "core-level binding energy in X-ray photoemission", "of": {"line": "Si 2p3/2"}, "method": {"name": "HSE06 without the valence electrons' spin–orbit coupling, with a core electron lifted to the Fermi level on one atom in a supercell of 32 atoms, and the valence electrons relaxed (ΔSCF)", "program": "dft", "known_error": "In our tests without moments, this calculation in HSE06 missed 25 measured lines of B to Ti by 0.45 eV on average, mostly on the low side."}, "notes": ["The energies are the calculation's own, with no measured line to set their scale. In the supercell, the DFT code's search for a lower state of the electrons was off. Satellites, vibrations and surfaces are left out."], "structure": {"cell": {"a": 7.006, "b": 3.794, "c": 5.317}, "sites": [["Zr", "4c", 0.1755, 0.25, 0.125], ["Si", "4c", 0.0428, 0.25, 0.637]], "relaxed_in": "r²SCAN", "starting_structure": "a calculated one from the Materials Project"}, "values": {"binding_energy_from_the_fermi_level_eV": 99.13, "counted_from": "the Fermi level"}, "ground_state": {"method": "r²SCAN", "program": "dft", "energy_above_hull_meV_per_atom": 0, "magnetic_order": "none"}, "notes_on_the_results": {"notes": ["The same calculation in plain r²SCAN gives 100.71 eV. Part of that difference is the core's own, and alike in all of the element's crystals."]}, "run_times": {"this_property": ["HSE06 single point (8 atoms, 180 k-points): 80 s on 16 vCPUs (AMD EPYC).", "HSE06 ΔSCF core-level binding energy from a ground state and a spin-polarised core-hole run (32 atoms, 45 k-points): 16 min on 32 vCPUs (AMD EPYC).", "r²SCAN single point (8 atoms, 180 k-points): 4 s on 4 vCPUs (AMD EPYC).", "r²SCAN ΔSCF core-level binding energy from a ground state and a spin-polarised core-hole run (32 atoms, 45 k-points): 78 s on 16 vCPUs (AMD EPYC).", "Together these used 9.3 vCPU-hours."]}}